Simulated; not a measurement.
{"formula": "Rb2Hg2SnI4", "space_group": "I4/mmm", "property": "plasma frequency and Fermi velocity", "method": {"name": "r²SCAN+rVV10", "program": "The DFT code and BoltzTraP2 26.3.1", "known_error": "In our tests on 28 metals, its plasma frequencies missed the measured ones by 13% in the median and were mostly too high, most of all in the magnets Fe and FeSn, at 1.7 and 2.6 times the measured."}, "notes": ["BoltzTraP2 interpolated the bands from 1063 irreducible k-points. The sums over the Fermi surface are at 300 K, without spin–orbit coupling. The plasma frequency is Drude's, unscreened. All electrons are taken to have one mean free path λ, which isn't calculated. Correlations that make electrons heavier are left out."], "caution": "Some of these results are doubtful; see the notes after them.", "values": {"plasma_frequency_eV": 0.84, "rms_fermi_velocity_1e5_m_per_s": 4.42, "resistivity_times_mean_free_path_1e-16_ohm_m2": 335, "lowest_plasma_frequency_eV": 0.61, "highest_plasma_frequency_eV": 1.18, "resistivity_times_mean_free_path_along_best_axis_1e-16_ohm_m2": 219, "resistivity_times_mean_free_path_along_worst_axis_1e-16_ohm_m2": 458}, "structure": {"cell": {"a": 8.913, "c": 8.788}, "sites": [["Rb", "4d", 0, 0.5, 0.25], ["Hg", "4e", 0, 0, 0.3319], ["Sn", "2a", 0, 0, 0], ["I", "8h", 0.2461, 0.2461, 0]], "relaxed_in": "r²SCAN+rVV10", "starting_structure": "a calculated one from the Alexandria database"}, "ground_state": {"method": "r²SCAN+rVV10", "program": "dft", "energy_above_hull_meV_per_atom": 40, "magnetic_order": "none"}, "notes_on_the_results": {"notes": ["The plasma frequency is 0.61 eV in the ab plane and 1.18 along c, with a root mean square of 0.84. On their own k-mesh, these sums have 0.054 states per eV and atom at the Fermi level.", "The resistivity times λ is 458 × 10⁻¹⁶ Ω m² in the ab plane and 219 along c, with a harmonic mean of 335.", "In this method it has few carriers, whose number rests on a slight overlap of the bands, so these figures are only rough.", "The remaining notes are on the crystal's structure and ground state.", "The ground state's bands, in r²SCAN+rVV10, touch or overlap only slightly, and that functional can close a real gap."]}, "run_times": {"this_property": ["r²SCAN+rVV10 single point with band energies (9 atoms, 5×5×5 k-mesh, bands at 30 k-points): 15 s on 4 vCPUs (Intel Xeon).", "r²SCAN+rVV10 single point with band energies, 8 runs (9 atoms, 5×5×5 k-mesh): from 10 s (bands at 320 k-points) to 59 s (bands at 1,063 k-points) on 16 vCPUs, summing to 3.3 min.", "BoltzTraP2, band interpolation and Boltzmann transport, 5 runs (9 atoms, 2 bands): from 2 s (75 irreducible k-points) to 8 s (1,063 irreducible k-points) on 4 vCPUs, summing to 19 s.", "Together these used 56 vCPU-minutes."]}}